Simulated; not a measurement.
{"formula": "TlScSe2", "space_group": "R-3m", "property": "orbital make-up of the electronic states", "method": {"name": "r²SCAN+rVV10, with Löwdin's projections of the states", "program": "our DFT code", "known_error": "In our tests on 61 crystals, our DFT code and VASP agreed within 0.05 eV on a centre and 1 point on a share nine times in ten, but another choice of orbitals often changes a share by 10 to 60% of itself, and typically moves a centre by 0.1 eV, or by 0.3 for an early metal's d and 0.7 for a metal's p."}, "notes": ["Our DFT code projects the states on free atoms' orbitals, made orthogonal by Löwdin's method, and our own script averages over energy, so counts and shares are approximate.", "A shell's centre is the mean energy of the middle 80% of its filled states, over all its element's atoms, and its marks are the means around their 10% and 90% points. Its count includes its share of the bonds, so a formally empty shell has one too.", "Energies are from the valence-band top, and states are counted down to −17 eV. A shell may have gaps between its marks, so its centre is a mean and needn't be a level. Weight in a distant band can pull a mark far out, and the centre too.", "The shares of the highest filled and the lowest empty state are means over any states that are degenerate with them. Those within 0.3 eV can differ, since a flatter band nearby can outweigh that state.", "The rest of the states lies in shells that aren't named, such as most elements' outer s, or in no orbital, as between the atoms. Most metals' empty p shells aren't projected on, so their neighbours' counts and shares take in part of that weight.", "The d shell of Sc is wide enough to take in part of the neighbours' states, so its weight in the filled states can be too high.", "These states are calculated without spin–orbit coupling, which would split Se 4p and Tl 6p.", "The remaining notes are on the crystal's structure and ground state.", "Without spin–orbit coupling, a narrow gap in r²SCAN+rVV10 of a compound of Sb, Te, Hg or Tl can be too wide as well as too narrow.", "With spin–orbit coupling a gap in r²SCAN+rVV10 is usually too narrow, so it needn't be nearer the real one than the gap without."], "values": {"filled_shells": {"Tl 6s": {"electrons_per_atom": 1.9, "centre_eV": -5.39, "lower_mark_eV": -7.1, "upper_mark_eV": -1.9}, "Tl 6p": {"electrons_per_atom": 1.0, "centre_eV": null, "lower_mark_eV": null, "upper_mark_eV": -2.6}, "Sc 3d": {"electrons_per_atom": 1.6, "centre_eV": null, "lower_mark_eV": null, "upper_mark_eV": -1.9}, "Se 4p": {"electrons_per_atom": 4.7, "centre_eV": -3.08, "lower_mark_eV": -5.0, "upper_mark_eV": -1.7}}, "shares_within_0.3_eV_of_the_valence_band_top_percent": {"Se 4p": 77, "Tl 6s": 19, "Sc 3d": 2, "Tl 6p": 1, "the rest": 1}, "shares_within_0.3_eV_of_the_conduction_band_bottom_percent": {"Sc 3d": 62, "Tl 6p": 21, "Se 4p": 7, "Tl 6s": 1, "the rest": 9}, "shares_of_the_highest_filled_state_percent": {"Se 4p": 79, "Tl 6s": 20, "the rest": 1}, "shares_of_the_lowest_empty_state_percent": {"Sc 3d": 83, "Tl 6p": 7, "Se 4p": 3, "the rest": 7}}, "structure": {"cell": {"a": 3.931, "c": 22.995}, "sites": [["Tl", "3a", 0, 0, 0], ["Sc", "3b", 0, 0, 0.5], ["Se", "6c", 0, 0, 0.232]], "relaxed_in": "r²SCAN+rVV10", "starting_structure": "a calculated one from the Materials Project"}, "ground_state": {"method": "r²SCAN+rVV10", "program": "our DFT code", "energy_above_hull_meV_per_atom": 0, "magnetic_order": "none"}, "notes_on_the_results": {"notes": ["Part of Tl 6p lies far down, among the s bands, which pull its lower mark down to −13.4 eV, and can pull its centre too, which comes out at −5.80 eV, so neither is given as a value.", "Part of Sc 3d lies far down, among the s bands, which pull its lower mark down to −9.2 eV, and can pull its centre too, which comes out at −3.19 eV, so neither is given as a value."]}, "run_times": {"this_property": ["Our DFT code, r²SCAN+rVV10 single point with density of states (4 atoms, 9×9×9 k-mesh, 17×17×17 k-mesh for the density of states): 11 s on 16 vCPUs (AMD EPYC)."]}}